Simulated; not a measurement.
{"formula": "LaInTe2", "space_group": "R-3m", "property": "electric field gradients and quadrupole couplings", "method": {"name": "r²SCAN+rVV10", "program": "dft", "known_error": "In our tests on 74 crystals, 83 quadrupole couplings of various elements lay typically 10% from the measured ones, and within 25% four times in five, though small ones can be far off."}, "notes": ["The gradients are for atoms at rest. Vzz is the tensor's principal value of largest size. A coupling is the size of eQVzz/h, for the isotope's tabulated quadrupole moment Q (Stone, IAEA, INDC(NDS)-0833, 2021).", "Spin–orbit coupling is left out, which can move the gradients at and beside In and Te. In our tests it moved some heavy elements' by next to nothing, and Bi's in Bi₂Se₃ by over half.", "The remaining notes are on the crystal's structure and ground state.", "The crystal lies 113 meV per atom above another structure of this formula, one from Alexandria in space group Amm2."], "caution": "The crystal's structure or ground state is in some doubt; see the notes after the results.", "structure": {"cell": {"a": 4.586, "c": 24.047}, "sites": [["La", "3a", 0, 0, 0], ["In", "3b", 0, 0, 0.5], ["Te", "6c", 0, 0, 0.2563]], "relaxed_in": "r²SCAN+rVV10", "starting_structure": "a calculated one from the Alexandria database"}, "values": {"sites": {"La": {"Vzz_1e21_V_per_m2": 0.41, "asymmetry": 0.0, "isotope": "139La", "quadrupole_coupling_size_MHz": 2.03, "highest_NQR_line_MHz": 0.436}, "In": {"Vzz_1e21_V_per_m2": -0.46, "asymmetry": 0.0, "Vzz_axis": "along c", "isotope": "115In", "quadrupole_coupling_size_MHz": 8.62, "highest_NQR_line_MHz": 1.44}, "Te": {"Vzz_1e21_V_per_m2": 4.01, "asymmetry": 0.0}}}, "ground_state": {"method": "r²SCAN+rVV10", "program": "dft", "energy_above_hull_meV_per_atom": 113, "magnetic_order": "none"}, "notes_on_the_results": {"notes": ["By Löwdin's projections, In's p orbital along the axis of Vzz holds 0.39 electrons, and the two across it 0.36 each on average. These counts move charge from anions to cations, so they compare only between sites with like neighbours, and to about 0.03 electron. In our tests an imbalance of under 0.2 electron followed the gradient poorly.", "The remaining notes are on the crystal's structure and ground state.", "In r²SCAN+rVV10, a gap as narrow as this crystal's is often half the real one, or less."]}, "run_times": {"this_property": ["r²SCAN+rVV10 single point with electric field gradients (4 atoms, 256 k-points): 9 s on 4 vCPUs (AMD EPYC).", "r²SCAN+rVV10 single point (4 atoms, 256 k-points): 10 s on 4 vCPUs (AMD EPYC).", "Together these used 76 vCPU-seconds."]}}